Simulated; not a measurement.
{"formula": "YSc6Zr3", "space_group": "P2_1/m", "property": "altermagnetism and spin splitting", "method": {"name": "r²SCAN", "program": "dft", "known_error": "Its classing of a given order agreed with a second analysis for all 137 antiferromagnets in our tests, so it is as sure as the calculated order and structure."}, "caution": "The crystal's structure or ground state is in some doubt; see the notes after the results.", "values": {"is_altermagnet": false, "largest_spin_moment_within_a_sphere_μB": 0.38}, "structure": {"cell": {"a": 12.123, "b": 3.227, "c": 13.119, "beta": 99.73}, "sites": [["Y", "2e", 0.0394, 0.25, 0.2216], ["Sc", "2e", 0.1345, 0.25, 0.9907], ["Sc", "2e", 0.3461, 0.25, 0.6166], ["Sc", "2e", 0.5026, 0.25, 0.1891], ["Sc", "2e", 0.7156, 0.25, 0.796], ["Sc", "2e", 0.7785, 0.25, 0.2123], ["Sc", "2e", 0.8047, 0.25, 0.5712], ["Zr", "2e", 0.0731, 0.25, 0.5913], ["Zr", "2e", 0.4302, 0.25, 0.4065], ["Zr", "2e", 0.6153, 0.25, 0.0004]], "relaxed_in": "r²SCAN", "starting_structure": "a calculated one from the Alexandria database"}, "ground_state": {"method": "r²SCAN", "program": "dft", "energy_above_hull_meV_per_atom": 113, "magnetic_order": "antiferromagnetic", "kind_of_order_is_decided_in_this_method": false}, "notes_on_the_results": {"notes": ["In the calculated order, spins are parallel out to 7.50 Å, and opposed in all of the Y–Y pairs at 7.70 Å and in all of the Sc1–Sc4 pairs at 7.89 Å. That leaves out the Sc atoms with smaller moments. An element's sites are numbered as they come in the structure. The real crystal's pattern can be another.", "It isn't an altermagnet, since a translation takes one spin's atoms to the other's, which makes the two spins' bands the same at every k-point. None of the orders that were searched is one.", "The remaining notes are on the crystal's structure and ground state.", "The magnetic order is undecided, since the lowest states are too close to rank with confidence. DFT often gives a metal weak moments that the real one lacks, so this one's may not be real."]}}